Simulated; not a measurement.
{"formula": "Sr2MgPd3Al4", "space_group": "P-4m2", "property": "electric field gradients and quadrupole couplings", "method": {"name": "r²SCAN", "program": "dft", "known_error": "In our tests on 74 crystals, 83 quadrupole couplings of various elements lay typically 10% from the measured ones, and within 25% four times in five, though small ones can be far off."}, "caution": "Some of these results are doubtful; see the notes after them.", "values": {"sites": null}, "structure": {"cell": {"a": 4.321, "c": 11.241}, "sites": [["Sr", "2g", 0, 0.5, 0.2595], ["Mg", "1a", 0, 0, 0], ["Pd", "1b", 0.5, 0.5, 0], ["Pd", "2g", 0, 0.5, 0.6222], ["Al", "1c", 0.5, 0.5, 0.5], ["Al", "1d", 0, 0, 0.5], ["Al", "2g", 0, 0.5, 0.8545]], "relaxed_in": "r²SCAN", "starting_structure": "a calculated one from the Alexandria database"}, "ground_state": {"method": "r²SCAN", "program": "dft", "energy_above_hull_meV_per_atom": 108, "magnetic_order": "none"}, "notes_on_the_results": {"notes": ["The gradients are for atoms at rest. Vzz is the tensor's principal value of largest size, in 10²¹ V/m², and η its asymmetry. C_Q is the size of eQVzz/h, for ²⁷Al, which has spin 5/2 and Q = +146.6 mb (Stone, IAEA, INDC(NDS)-0833, 2021). A site's number counts its element's sites in the structure's order. None is given as a value, since a gradient at Al didn't settle.", "At Al1, Vzz = −0.45 along c and η = 0, so ²⁷Al has C_Q = 1.61 MHz and its highest NQR line at 0.482 MHz.", "The gradient at Al2 didn't settle, since its Vzz of about −0.22 changes by 0.06 on a coarser mesh of k-points.", "At Al3, Vzz = −1.16 along c (towards a neighbouring Pd) and η = 0.15, so ²⁷Al has C_Q = 4.12 MHz and its highest NQR line at 1.23 MHz.", "By Löwdin's projections, Al1's p orbital along the axis of Vzz holds 0.76 electrons, and the two across it 0.68 each on average; Al3's p orbital along the axis of Vzz holds 0.84 electrons, and the two across it 0.81 each on average. These counts move charge from anions to cations, so they compare only between sites with like neighbours, and to about 0.03 electron. In our tests an imbalance of under 0.2 electron followed the gradient poorly.", "Vzz at other sites: Sr +2.91, Mg −0.49, Pd1 −2.86, Pd2 −2.99.", "At another element's site that isn't called unsure, a coarser mesh of k-points may change the gradient by up to a quarter, or by 0.04 × 10²¹ V/m² where it is small."]}, "run_times": {"this_property": ["r²SCAN single point with electric field gradients, 2 runs (10 atoms): 10 s (968 k-points) and 23 s (1,960 k-points) on 16 vCPUs.", "r²SCAN single point (10 atoms, 384 k-points): 23 s on 4 vCPUs (AMD EPYC).", "Together these used 10 vCPU-minutes."]}}